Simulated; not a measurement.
{"formula": "Rb3La3PuO8", "space_group": "R-3m", "property": "magnetic ground state among collinear orders", "method": {"name": "r²SCAN+U (U = 1 eV on Pu)", "program": "dft", "known_error": "Our tests don't give its error for the magnetic order of a compound of Np or Pu, and it can choose the wrong order, or give one to a crystal that really has none."}, "notes": ["The moments are spins alone, and a site's is that within a sphere whose radius is about 0.4 of its atom's shortest bond.", "The values with spin–orbit coupling rest on a further run, with no atom moved and the spins started along c. All the others leave it out. A small change in an actinide's spin doesn't show that the coupling matters little.", "The moments on plutonium are the spins alone, without the orbital moment, which opposes the spin and is usually as large or larger. The real moments on plutonium, and their order, may be quite different, or they may vanish."], "caution": "Some of these results are doubtful; see the notes after them.", "structure": {"cell": {"a": 7.377, "c": 19.714}, "sites": [["Rb", "9d", 0.5, 0, 0.5], ["La", "9e", 0.5, 0, 0], ["Pu", "3a", 0, 0, 0], ["O", "6c", 0, 0, 0.2735], ["O", "18h", 0.1551, 0.8449, 0.0556]], "relaxed_in": "r²SCAN+U (U = 1 eV on Pu)", "starting_structure": "a calculated one from the Alexandria database"}, "values": {"magnetic_order": "ferromagnetic", "kind_of_order_is_decided_in_this_method": false, "net_moment_μB_per_formula_unit": 4.0, "magnetisation_T": 0.15, "site_moments_μB": {"Pu": 3.57}, "with_spin_orbit": {"sizes_of_spin_moments_μB": {"Pu": 3.39}, "net_spin_moment_μB_per_formula_unit": 3.85}, "without_it_on_the_same_k_points": {"sizes_of_spin_moments_μB": {"Pu": 3.57}, "net_spin_moment_μB_per_formula_unit": 4.0}, "list_of_orders": [{"order": "parallel spins", "energy_meV_per_magnetic_atom": 0}, {"order": "spins opposed in none of the Pu–Pu pairs at 7.38 Å and all at 7.83 Å", "energy_meV_per_magnetic_atom": 0.0}, {"order": "spins opposed in 2/3 of the Pu–Pu pairs at 7.38 Å and 1/3 at 7.83 Å", "energy_meV_per_magnetic_atom": 0.1}, {"order": "spins opposed in 2/3 of the Pu–Pu pairs at 7.38 Å and 2/3 at 7.83 Å", "energy_meV_per_magnetic_atom": 0.1}]}, "ground_state": {"method": "r²SCAN+U", "program": "dft", "energy_above_hull_meV_per_atom": 28}, "notes_on_the_results": {"notes": ["By their coarse meshes of k-points, the list's energies can be several meV off.", "The magnetic order is undecided, since the lowest states are too close to rank with confidence. One of them has opposed spins and no net moment, and the values are for another. The spins lie 7.4 Å or more apart and hardly couple, so they would be paramagnetic at all but the lowest temperatures.", "This is the lowest state found from four collinear starts. The list's distances and energies, per Pu, are from rougher runs with fewer k-points, on the structure relaxed from parallel spins. With the full k-points, and relaxed only where that promised a gain, the best other state lies within 0.1 meV per Pu of it. In the rougher runs, an opposed order at +0.1 meV per Pu has a gap in r²SCAN+U that is 0.10 eV wider than parallel spins'.", "The electrons with a U may settle in several states, and this is the lowest that a search found in this cell."]}}